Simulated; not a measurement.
{"material": "HfO2 with Er on 6.25% of the cation sites and compensating vacancies on 1.56% of the O sites, stress-free", "series": ["HfO2 with 2 X on cation sites and 1 anion vacancy, in a cell of 32 formula units, stress-free: the element X changes", "Fluorite oxides with 2 Er on cation sites and 1 anion vacancy, in a cell of 32 formula units, stress-free: the host changes", "HfO2 with 2n Er on cation sites and n anion vacancies, in a cell of 32 formula units, stress-free: the number n changes"], "method": "Plane-wave PAW DFT in our DFT code, with static nuclei, in a neutral periodic cell of 32 formula units, Hf30Er2O63. Structures were searched with the learned potential PET-MAD, which also proposed the steps, and relaxed on r²SCAN+rVV10's forces at the k-point (¼, ¼, ¼). Values in r²SCAN, PBEsol and LDA are each relaxed again in that functional, on its own lattice, and HSE06's are single points on the r²SCAN+rVV10 structures. Energies, gaps and charges are taken on four k-points that include Γ, after a search for lower electronic states, which also tries spin in the main method, and in the others if the gap is narrow. A gap is between the last filled and the first empty level there, a defect's included. The smooth cutoff is centred at 570 eV, or 510 eV in HSE06. The cell's edges are free and its angles held, but for the monoclinic phase's own. The polar phase's long axis is a, its polar and spacer layers alternate along b, and its polar axis is c. Space groups are those of the pure oxides. Each phase was tested for a plateau by relaxing its atoms further, towards 0.001 eV/Å, and then its cell if they moved, and any fall of over 0.5 meV per formula unit was kept. The cations are in one fixed quasi-random arrangement. The 4f shell of Er is held in the core. Coordinations are Hoppe's effective ones, with their weighted bond lengths. PET-MAD tried each compensating vacancy or guest anion on each site in turn, separately in each stress-free phase. The search for the tetragonal phase leans against forms in which Hf and Zr lose their eighth bond, and of two searches for a sevenfold phase, one that keeps it whole is preferred to one that half collapses. Two cells' levels are lined up by the mean electrostatic potential at their O atoms. There is no vibrational, surface or interface energy.", "known_errors": ["The checks against measurements give mean differences, for r²SCAN+rVV10 unless another method is named. Our marks were set beforehand. A value's is in brackets, and changes between compositions or stresses have to be within 50% of their size, with 80% going the right way.", "The polar phase's lattice constants, against measured ones of HfO2 with Ce, Y or Zr and of ZrO2: 0.6% off on 16 values (mark 1%). This met our marks.", "The HSE06 gap, against a film of Hf0.5Zr0.5O2: 6% too high on 1 value (mark 10%). This met our marks.", "The tetragonal phase's energy over the monoclinic's at 0 K, against the heats of that change in hot HfO2 and ZrO2: 28% too high on 2 values (mark 30%); the change is 98% off. This missed our marks.", "Whether the dopants with which one lab found a high remanent polarisation (Y, La, Sr, Ba, Nd, Sm and Er) favour polar over monoclinic HfO2, at 6.25%, more than those with a low one (Al, Ga, In, Mg, Co and Ni): 42 of 42 pairs go the right way. This met our marks. The order within either group wasn't tested.", "Which way HfO2's phases move with more Y, Sr, Ba, Mg or Ce, against experiment: 5 of 6 go the right way. This met our marks. The wrong one is Mg's.", "Other dopants weren't checked, nor the effects of vacancies or strain.", "VASP's r²SCAN+rVV10 differs by 6% on 23 energies (of 36 meV per formula unit on average).", "In undoped crystals, on 33 energies (of 47 meV per formula unit on average), the differences from the RPA are 6% for r²SCAN+rVV10, 33% for r²SCAN, 13% for PBEsol, 35% for LDA and 50% for HSE06.", "A doped cell's stress-free phases are searched twice, the second time harder. So a lower form may remain.", "Another quasi-random arrangement of the dopants changed 84 energies between phases by 24% on average, and 28 meV per formula unit at most."], "doubts": ["Some of these results are doubtful; see the notes after them."], "energy_over_the_polar_phase_meV_per_formula_unit": {"monoclinic (P2₁/c)": {"r²SCAN+rVV10": -35.0, "r²SCAN": -53.2, "PBEsol": -51.6, "LDA": -39.4, "HSE06": -62.9, "methods_agree_on_the_sign": "yes"}, "antipolar orthorhombic (Pbca)": {"r²SCAN+rVV10": -15.3, "r²SCAN": -12.5, "PBEsol": -10.9, "LDA": -10.6, "HSE06": -9.5, "methods_agree_on_the_sign": "yes"}, "tetragonal (P4₂/nmc)": {"r²SCAN+rVV10": 41.4, "r²SCAN": 43.6, "PBEsol": 38.4, "LDA": 26.8, "HSE06": 39.7, "methods_agree_on_the_sign": "yes"}, "non-polar orthorhombic (Pbcn)": {"r²SCAN+rVV10": 91.3, "r²SCAN": 50.0, "PBEsol": 86.5, "HSE06": 29.9, "methods_agree_on_the_sign": "yes among these, but there is no value in LDA"}}, "lowest_of_these": {"r²SCAN+rVV10": "monoclinic", "r²SCAN": "monoclinic", "PBEsol": "monoclinic", "LDA": "monoclinic", "HSE06": "monoclinic"}, "r²SCAN+rVV10_over_the_polar_phase_in_two_other_quasi_random_arrangements_searched_once_meV_per_formula_unit": [{"monoclinic": -40.4, "antipolar": -20.6, "tetragonal": 35.6, "Pbcn": 74.5}, {"monoclinic": -35.8, "antipolar": -16.1, "tetragonal": 39.1, "Pbcn": 81.2}], "changes": {"from": "HfO2, stress-free", "the monoclinic (P2₁/c) phase's energy over the polar phase's, in meV per formula unit": {"r²SCAN+rVV10": 9.2, "r²SCAN": 8.5, "PBEsol": 9.2, "LDA": 10.2, "HSE06": 6.4, "methods_agree_on_the_sign": "yes"}, "the antipolar orthorhombic (Pbca) phase's energy over the polar phase's, in meV per formula unit": {"r²SCAN+rVV10": 4.5, "r²SCAN": 3.5, "PBEsol": 5.8, "LDA": 8.0, "HSE06": 3.9, "methods_agree_on_the_sign": "yes"}, "the tetragonal (P4₂/nmc) phase's energy over the polar phase's, in meV per formula unit": {"r²SCAN+rVV10": -39.9, "r²SCAN": -39.1, "PBEsol": -36.9, "LDA": -41.5, "HSE06": -37.5, "methods_agree_on_the_sign": "yes"}, "the non-polar orthorhombic (Pbcn) phase's energy over the polar phase's, in meV per formula unit": {"r²SCAN+rVV10": 25.4, "r²SCAN": 29.6, "PBEsol": 23.9, "HSE06": 34.0, "methods_agree_on_the_sign": "yes among these, but there is no value in LDA"}, "the polar phase's gap, in eV": {"r²SCAN+rVV10": -1.17, "r²SCAN": -1.08, "PBEsol": -0.97, "LDA": -1.0, "HSE06": -1.21, "methods_agree_on_the_sign": "yes"}, "the polar phase's last filled and first empty levels, in eV": {"HSE06": [0.01, -1.2]}}, "phases": {"polar orthorhombic (Pca2₁)": {"search": "PET-MAD relaxed 91 starts, of which 91 kept this phase, and r²SCAN+rVV10 refined 18.", "r²SCAN+rVV10": {"a_b_c_A": [5.244, 5.032, 5.071], "volume_per_cation_site_A3": 33.45, "by_element": {"Er": {"coordination": 6.4, "bond_A": 2.245, "bader_charge_e": 2.2}, "Hf": {"coordination": 6.7, "bond_A": 2.129, "bader_charge_e": 2.73}, "O": {"coordination": 3.4, "bond_A": 2.133, "bader_charge_e": -1.37}}, "mean_anion_shifts_from_fluorite_A": {"tetragonal_along_a": 0.343, "polar_along_c": 0.273, "antipolar_along_c": 0.273}, "rms_shift_from_the_pure_phase_A": 0.09}, "r²SCAN": {"a_b_c_A": [5.26, 5.044, 5.087]}, "PBEsol": {"a_b_c_A": [5.24, 5.032, 5.069]}, "LDA": {"a_b_c_A": [5.193, 4.991, 5.024]}, "gap_eV": {"r²SCAN+rVV10": 3.81, "r²SCAN": 3.9, "PBEsol": 3.41, "LDA": 3.37, "HSE06": 4.93}, "lowest_sites_found": [{"what": "anion vacancy", "bonded_sites": ["Er", "Hf", "Hf"], "nearest_dopant_A": 2.0}]}, "monoclinic (P2₁/c)": {"search": "PET-MAD relaxed 91 starts, of which 91 kept this phase, and r²SCAN+rVV10 refined 14.", "r²SCAN+rVV10": {"a_b_c_A": [5.29, 5.126, 5.187], "angles_deg": [90.0, 90.0, 99.3], "volume_per_cation_site_A3": 34.7, "by_element": {"Er": {"coordination": 6.8, "bond_A": 2.256, "bader_charge_e": 2.21}, "Hf": {"coordination": 6.6, "bond_A": 2.122, "bader_charge_e": 2.72}, "O": {"coordination": 3.4, "bond_A": 2.129, "bader_charge_e": -1.36}}}, "r²SCAN": {"a_b_c_A": [5.316, 5.147, 5.188], "angles_deg": [90.0, 90.0, 99.4]}, "PBEsol": {"a_b_c_A": [5.294, 5.129, 5.183], "angles_deg": [90.0, 90.0, 99.6]}, "LDA": {"a_b_c_A": [5.239, 5.082, 5.146], "angles_deg": [90.0, 90.0, 99.6]}, "gap_eV": {"r²SCAN+rVV10": 4.2, "r²SCAN": 4.27, "PBEsol": 3.76, "LDA": 3.69, "HSE06": 5.33}, "last_filled_and_first_empty_levels'_shifts_from_the_polar_phase_eV": {"HSE06": [0.05, 0.45]}, "lowest_sites_found": [{"what": "anion vacancy", "bonded_sites": ["Hf", "Hf", "Hf"], "nearest_dopant_A": 3.6}]}, "antipolar orthorhombic (Pbca)": {"search": "PET-MAD relaxed 91 starts, of which 91 kept this phase, and r²SCAN+rVV10 refined 14.", "r²SCAN+rVV10": {"a_b_c_A": [5.233, 5.021, 5.066], "volume_per_cation_site_A3": 33.28, "by_element": {"Er": {"coordination": 6.9, "bond_A": 2.274, "bader_charge_e": 2.22}, "Hf": {"coordination": 6.7, "bond_A": 2.127, "bader_charge_e": 2.73}, "O": {"coordination": 3.4, "bond_A": 2.132, "bader_charge_e": -1.37}}}, "r²SCAN": {"a_b_c_A": [5.244, 5.037, 5.082]}, "PBEsol": {"a_b_c_A": [5.231, 5.021, 5.065]}, "LDA": {"a_b_c_A": [5.188, 4.978, 5.019]}, "gap_eV": {"r²SCAN+rVV10": 4.36, "r²SCAN": 4.42, "PBEsol": 3.86, "LDA": 3.83, "HSE06": 5.46}, "last_filled_and_first_empty_levels'_shifts_from_the_polar_phase_eV": {"HSE06": [-0.13, 0.4]}, "lowest_sites_found": [{"what": "anion vacancy", "bonded_sites": ["Hf", "Hf", "Hf", "Hf"], "nearest_dopant_A": 4.1}]}, "tetragonal (P4₂/nmc)": {"search": "PET-MAD relaxed 107 starts, of which 106 kept this phase, and r²SCAN+rVV10 refined 18.", "r²SCAN+rVV10": {"a_b_c_A": [5.151, 5.063, 5.071], "volume_per_cation_site_A3": 33.06, "by_element": {"Er": {"coordination": 7.7, "bond_A": 2.306, "bader_charge_e": 2.23}, "Hf": {"coordination": 6.7, "bond_A": 2.142, "bader_charge_e": 2.74}, "O": {"coordination": 3.4, "bond_A": 2.15, "bader_charge_e": -1.37}}, "rms_shift_from_the_pure_phase_A": 0.13, "share_of_Hf_and_Zr_with_eight_bonds_of_those_that_vacancies_allow": 0.99}, "r²SCAN": {"a_b_c_A": [5.186, 5.1, 5.079]}, "PBEsol": {"a_b_c_A": [5.145, 5.061, 5.068]}, "LDA": {"a_b_c_A": [5.082, 5.018, 5.027]}, "gap_eV": {"r²SCAN+rVV10": 4.94, "r²SCAN": 4.97, "PBEsol": 4.37, "LDA": 4.28, "HSE06": 6.07}, "last_filled_and_first_empty_levels'_shifts_from_the_polar_phase_eV": {"HSE06": [-0.1, 1.04]}, "lowest_sites_found": [{"what": "anion vacancy", "bonded_sites": ["Hf", "Hf", "Hf", "Hf"], "nearest_dopant_A": 4.0}]}, "non-polar orthorhombic (Pbcn)": {"search": "PET-MAD relaxed 91 starts, of which 91 kept this phase, and r²SCAN+rVV10 refined 13.", "r²SCAN+rVV10": {"a_b_c_A": [5.653, 4.954, 5.201], "volume_per_cation_site_A3": 36.42, "by_element": {"Er": {"coordination": 5.4, "bond_A": 2.212, "bader_charge_e": 2.21}, "Hf": {"coordination": 5.7, "bond_A": 2.078, "bader_charge_e": 2.73}, "O": {"coordination": 2.9, "bond_A": 2.084, "bader_charge_e": -1.37}}}, "r²SCAN": {"a_b_c_A": [5.718, 4.94, 5.233]}, "PBEsol": {"a_b_c_A": [5.674, 4.947, 5.204]}, "gap_eV": {"r²SCAN+rVV10": 3.88, "r²SCAN": 3.92, "PBEsol": 3.55, "HSE06": 5.0}, "last_filled_and_first_empty_levels'_shifts_from_the_polar_phase_eV": {"HSE06": [-0.31, -0.23]}, "lowest_sites_found": [{"what": "anion vacancy", "bonded_sites": ["Er", "Hf", "Hf"], "nearest_dopant_A": 2.0}]}}, "r²SCAN+rVV10_structure_of_the_polar_phase": {"cell_A": [[10.487, 0.0, 0.0], [0.0, 10.064, 0.0], [0.0, 0.0, 10.142]], "fractional_positions": {"Er": "0.0126 0.0051 0.0022; 0.2333 0.5149 0.2568", "Hf": "0.0158 0.0092 0.4984; 0.9823 0.2440 0.2502; 0.9813 0.2416 0.7503; 0.0162 0.5093 0.0004; 0.0156 0.5093 0.5028; 0.9839 0.7420 0.2497; 0.9825 0.7395 0.7498; 0.2338 0.0126 0.2532; 0.2317 0.0051 0.7458; 0.2598 0.2316 0.9818; 0.2647 0.2404 0.5023; 0.2334 0.5088 0.7499; 0.2659 0.7421 0.9985; 0.2663 0.7443 0.5023; 0.5165 0.0083 0.0026; 0.5175 0.0061 0.5032; 0.5015 0.2358 0.2587; 0.4852 0.2412 0.7513; 0.5142 0.5099 0.9966; 0.5136 0.5122 0.4966; 0.4838 0.7442 0.2489; 0.4839 0.7411 0.7503; 0.7394 0.0072 0.2500; 0.7337 0.0082 0.7517; 0.7660 0.2431 0.0004; 0.7681 0.2421 0.5020; 0.7320 0.5118 0.2493; 0.7318 0.5086 0.7478; 0.7671 0.7383 0.9963; 0.7666 0.7421 0.5002", "O": "0.1426 0.1537 0.1273; 0.1172 0.1489 0.3748; 0.1312 0.1442 0.6225; 0.1215 0.1485 0.8665; 0.0676 0.4062 0.1763; 0.1778 0.4084 0.4443; 0.0636 0.4124 0.6869; 0.1876 0.4118 0.9377; 0.1266 0.6560 0.1218; 0.1150 0.6491 0.3788; 0.1340 0.6445 0.6256; 0.1167 0.6410 0.8731; 0.0689 0.9146 0.1995; 0.1881 0.9168 0.4365; 0.0652 0.9086 0.6785; 0.1891 0.9058 0.9215; 0.3846 0.1387 0.1256; 0.3719 0.1085 0.3749; 0.3847 0.1071 0.6243; 0.3680 0.0985 0.8728; 0.4183 0.3526 0.4069; 0.3155 0.3374 0.6820; 0.4281 0.3409 0.9301; 0.3853 0.6093 0.1227; 0.3721 0.6176 0.3802; 0.3822 0.6036 0.6263; 0.3666 0.6063 0.8738; 0.3208 0.8505 0.1740; 0.4337 0.8451 0.4286; 0.3193 0.8395 0.6790; 0.4380 0.8386 0.9308; 0.6377 0.1435 0.1280; 0.6217 0.1422 0.3802; 0.6346 0.1451 0.6282; 0.6131 0.1443 0.8787; 0.5532 0.4091 0.1756; 0.6747 0.4047 0.4239; 0.5641 0.4079 0.6741; 0.6795 0.4086 0.9265; 0.6322 0.6445 0.1242; 0.6168 0.6459 0.3739; 0.6311 0.6439 0.6227; 0.6176 0.6447 0.8728; 0.5662 0.9157 0.1835; 0.6847 0.9096 0.4302; 0.5662 0.9098 0.6808; 0.6827 0.9117 0.9330; 0.8798 0.1135 0.1310; 0.8677 0.1055 0.3778; 0.8834 0.1049 0.6251; 0.8601 0.1118 0.8718; 0.8123 0.3447 0.1804; 0.9298 0.3425 0.4298; 0.8159 0.3415 0.6781; 0.9345 0.3386 0.9321; 0.8809 0.6046 0.1240; 0.8647 0.6050 0.3737; 0.8811 0.6054 0.6244; 0.8652 0.5973 0.8731; 0.8193 0.8420 0.1749; 0.9330 0.8393 0.4319; 0.8143 0.8393 0.6802; 0.9291 0.8279 0.9240"}}, "notes_on_the_results": {"doubts": ["Of the Hf and Zr that could have eight bonds in the tetragonal cell, fewer keep them in r²SCAN (53%) than in r²SCAN+rVV10 (99%). So that cell has distorted there, and part of the difference between the functionals is one of structure.", "In LDA, the Pbcn phase relaxed to a structure nearer to the polar phase. It ended 0.09 Å rms from the pure polar phase, with 0 atoms over 0.7 Å from its sites, and 5% of the way to another variant of it."]}, "run_times": ["one phase's search with PET-MAD, and its r²SCAN+rVV10 relaxations in our DFT code, 20 runs (95 atoms): 518 to 3,794 s each on 4 vCPUs (AMD EPYC).", "tighter r²SCAN+rVV10 relaxations of the phases in our DFT code, 15 runs (95 atoms): 62 to 191 s each on 8 vCPUs (AMD EPYC, Intel Xeon).", "r²SCAN+rVV10 single points in our DFT code, with a search for lower electronic states and Bader charges (95 atoms): 735 s on 16 vCPUs (AMD EPYC).", "the phases, bands and saddle relaxed again in r²SCAN, in our DFT code, with steps from PET-MAD (95 atoms): 1,527 s on 8 vCPUs (AMD EPYC).", "tighter r²SCAN relaxations of the phases in our DFT code (95 atoms): 629 s on 8 vCPUs (Intel Xeon).", "r²SCAN single points in our DFT code, with a search for lower electronic states (95 atoms): 400 s on 16 vCPUs (AMD EPYC).", "the phases, bands and saddle relaxed again in PBEsol, in our DFT code, with steps from PET-MAD (95 atoms): 1,003 s on 8 vCPUs (AMD EPYC).", "tighter PBEsol relaxations of the phases in our DFT code (95 atoms): 490 s on 8 vCPUs (Intel Xeon).", "PBEsol single points in our DFT code, with a search for lower electronic states (95 atoms): 225 s on 16 vCPUs (AMD EPYC).", "the phases, bands and saddle relaxed again in LDA, in our DFT code, with steps from PET-MAD (95 atoms): 1,985 s on 8 vCPUs (AMD EPYC).", "tighter LDA relaxations of the phases in our DFT code (95 atoms): 350 s on 8 vCPUs (Intel Xeon).", "LDA single points in our DFT code, with a search for lower electronic states (95 atoms): 232 s on 16 vCPUs (AMD EPYC).", "HSE06 single points in our DFT code, with a search for lower electronic states (95 atoms): 84 s on one H200.", "r²SCAN+rVV10 single points in our DFT code, with a search for lower electronic states, 2 runs (95 atoms): 213 to 238 s each on 8 vCPUs (AMD EPYC).", "r²SCAN+rVV10 single points in our DFT code, with a search for lower electronic states (95 atoms): 194 s on 16 vCPUs (Intel Xeon).", "HSE06 single points in our DFT code, with a search for lower electronic states (95 atoms): 85 s on one H100."]}